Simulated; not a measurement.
{"formula": "YMoO4", "space_group": "C2/c", "property": "infrared spectrum", "method": {"name": "PBEsol+U (U = 4.38 eV on Mo), from the harmonic vibrations at Γ and the Born charges", "program": "dft", "known_error": "In our tests of r²SCAN on 200 measured infrared and Raman lines of 41 crystals, half of the frequencies were within 1.6% and nine in ten within 7%, soft ones worst, but no intensity was compared with a measurement; none of those tests was in PBEsol+U."}, "notes": ["By symmetry, the optical modes are 8Ag + 10Bg, seen in Raman spectra alone; and 7Au + 8Bu, seen in infrared spectra alone.", "The magnetic order has less symmetry than the atoms, and the modes are averaged over its domains, so any splitting that it causes is left out.", "The lines are at their harmonic, transverse frequencies. Stability away from Γ wasn't calculated. Only some are described one by one, mostly the strongest. Intensities are areas, averaged over directions and for a mole of the formula as it's written. A relative one has the largest as 100, and is null where symmetry forbids the line. Brackets give the direction of the field that is absorbed. Only the main shares of the kinetic energy are given. A line with no motion named may still stretch bonds.", "The remaining notes are on the crystal's structure and ground state.", "The gap in r²SCAN+U may be too narrow, but a U on Mo or W can also open a gap in a crystal that is really a metal.", "r²SCAN+U can choose the wrong magnetic order, or give one to a crystal that really has none.", "A U can give moments to a compound with one d electron that really has none, as it does the metal SrVO₃, and VO₂, whose ions really pair."], "caution": "Some of these results are doubtful; see the notes after them.", "values": {"infrared_active_lines": 15, "strongest_line_cm-1": 646, "its_intensity_km_per_mol": 1501, "total_intensity_km_per_mol": 7156, "highest_polar_longitudinal_frequency_cm-1": 819, "lines": [{"frequency_cm-1": 139, "symmetry": "Bg", "relative_intensity": null, "raman_active": true, "kinetic_energy": "Y 50%, Mo 44%"}, {"frequency_cm-1": 173, "symmetry": "Bu (⊥ b)", "relative_intensity": 21, "raman_active": false, "kinetic_energy": "O 78%, Y 16%"}, {"frequency_cm-1": 206, "symmetry": "Bu (⊥ b)", "relative_intensity": 40, "raman_active": false, "kinetic_energy": "O 49%, Y 47%"}, {"frequency_cm-1": 251, "symmetry": "Au (∥ b)", "relative_intensity": 40, "raman_active": false, "kinetic_energy": "O 86%"}, {"frequency_cm-1": 334, "symmetry": "Bu (⊥ b)", "relative_intensity": 41, "raman_active": false, "kinetic_energy": "O 89%"}, {"frequency_cm-1": 439, "symmetry": "Au (∥ b)", "relative_intensity": 38, "raman_active": false, "kinetic_energy": "O 90%"}, {"frequency_cm-1": 533, "symmetry": "Bu (⊥ b)", "relative_intensity": 94, "raman_active": false, "kinetic_energy": "O 78%, Mo 21%", "motion": "stretches Mo–O"}, {"frequency_cm-1": 608, "symmetry": "Au (∥ b)", "relative_intensity": 44, "raman_active": false, "kinetic_energy": "O 96%", "motion": "stretches Mo–O"}, {"frequency_cm-1": 646, "symmetry": "Bu (⊥ b)", "relative_intensity": 100, "raman_active": false, "kinetic_energy": "O 85%", "motion": "stretches Mo–O"}, {"frequency_cm-1": 792, "symmetry": "Ag", "relative_intensity": null, "raman_active": true, "kinetic_energy": "O 96%", "motion": "stretches Mo–O"}], "all_absorbing_lines_cm-1": [173, 184, 206, 213, 243, 251, 284, 334, 388, 439, 494, 533, 608, 646, 759], "their_relative_intensities": [21, 2, 40, 7, 13, 40, 8, 41, 16, 38, 5, 94, 44, 100, 8]}, "structure": {"cell": {"a": 6.959, "b": 10.999, "c": 5.062, "beta": 131}, "sites": [["Y", "4e", 0, 0.1317, 0.25], ["Mo", "4e", 0, 0.6005, 0.25], ["O", "8f", 0.1472, 0.2936, 0.6431], ["O", "8f", 0.2421, 0.4663, 0.2065]], "relaxed_in": "r²SCAN+U (U = 2.7 eV on Mo)", "starting_structure": "a calculated one from the Alexandria database"}, "ground_state": {"method": "r²SCAN+U", "program": "dft", "energy_above_hull_meV_per_atom": 0, "magnetic_order": "antiferromagnetic"}, "notes_on_the_results": {"notes": ["Perturbation theory here doesn't take r²SCAN+U with spin, so the crystal was relaxed again in PBEsol+U, with a U of 4.38 eV on Mo. These results are for that crystal, and the structure that is given is the one from which it began. The new cell is 1.7% smaller, and its gap on the k-mesh is 1.11 eV.", "The second strongest line, at 533 cm⁻¹, is 94% as strong as the strongest, so a small error could make them change places.", "The Born charges, as means over directions and each element's atoms, are 4.36 for Y, 5.62 for Mo and −2.49 for O.", "The remaining notes are on the crystal's structure and ground state.", "A U works against bonds between atoms of Mo or W, and favours moments in their place: in our tests with r²SCAN, it removed the pairs of MoO₂'s measured structure, and took the real La₂Mo₂O₇ from 9 to 67 meV per atom above the hull. Here such atoms have moments and lie near enough to bond, so those moments, the structure and any gap may be false, and the crystal may seem more stable than it is."]}, "run_times": {"this_property": ["PBEsol+U single point, 3 runs (24 atoms, spin-polarised): from 7 s (40 k-points) to 40 s (160 k-points) on 16 vCPUs, summing to 60 s.", "PBEsol+U single point, 2 runs (24 atoms, 24 k-points, spin-polarised, light settings): 10 s each on 4 vCPUs (AMD EPYC).", "PBEsol+U search for the lowest filling of the orbitals, 2 runs (24 atoms, 12 k-points, spin-polarised, light settings): 6 to 33 s each on 4 vCPUs (AMD EPYC).", "PBEsol+U relaxation (24 atoms, 40 k-points, spin-polarised, 9 steps): 42 s on 16 vCPUs (AMD EPYC).", "PBEsol+U single point with band energies, 3 runs (24 atoms, 160 k-points, spin-polarised): from 27 s (bands at 46 k-points) to 95 s (bands at 143 k-points) on 16 vCPUs, summing to 2.6 min.", "PBEsol+U DFPT Γ-point phonons, permittivity and Born charges with their ground state (24 atoms, 90 k-points, 144-point k-mesh for the field's response in a reduced basis, spin-polarised): 87 min on 16 vCPUs (Intel Xeon).", "Together these used 24 vCPU-hours."]}}